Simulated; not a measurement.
{"formula": "Sr2NiZn3", "space_group": "Pmm2", "property": "barrier to an atom's migration", "of": {"atom": "Zn", "mechanism": "interstitial", "path": "the easiest"}, "method": {"name": "a search for hops in the learned potential PET-MAD, which gave no path to be calculated in r²SCAN", "program": "UPET 0.3.1 and ASE 3.30", "known_error": "For self-interstitials in our tests, plain r²SCAN was within 0.06 eV of the measured barrier in four pure metals, and 0.8 eV above it in platinum."}, "notes": ["The search ran in the learned potential PET-MAD, in a supercell of 48 atoms that repeats every 11.4 Å, with the crystal's lattice held. The interstitial and its saddles were then relaxed again in a cell of 288 atoms (19.4 Å), whose energies are given.", "Within one search, any second potential only recalculates the energies, with no atom moved, and its figures aren't given here."], "values": {"barrier_eV": null}, "structure": {"cell": {"a": 4.434, "b": 4.318, "c": 7.459}, "sites": [["Sr", "1a", 0, 0, 0], ["Sr", "1b", 0, 0.5, 0.4781], ["Ni", "1c", 0.5, 0, 0.3156], ["Zn", "1c", 0.5, 0, 0.6377], ["Zn", "1d", 0.5, 0.5, 0.167], ["Zn", "1d", 0.5, 0.5, 0.8208]], "relaxed_in": "r²SCAN", "starting_structure": "a calculated one from the Alexandria database"}, "ground_state": {"method": "r²SCAN", "program": "dft", "energy_above_hull_meV_per_atom": 59, "magnetic_order": "none"}, "notes_on_the_results": {"notes": ["No barrier is given, since in the learned potential PET-MAD the extra Zn takes a site of Ni and pushes that atom out, which would then move on in its place.", "The interstitial can rest in several forms. The lowest turned up only along one of the paths, and is at (0.50, 0.00, 0.31), with 1 Ni at 2.45 Å and 3 Zn at 2.48 Å (1 atom of Ni has moved 2.5 Å). Form A, which is 0.66 eV higher, is at (0.00, 0.00, 0.40), with 2 Ni at 2.32 Å, 2 Zn at 2.61 Å and 3 Sr at 2.87 to 3.08 Å. Form B, which is 0.89 eV higher, is at (0.50, 0.00, 0.98), with 1 Ni at 2.45 Å and 5 Zn at 2.48 to 2.52 Å. Form C, which is 0.89 eV higher, is at (0.50, 0.50, 0.49), with 4 Zn at 2.43 to 2.50 Å and 2 Ni at 2.45 Å. Form D, which is 1.08 eV higher, is at (0.00, 0.00, 0.73), with 6 Zn at 2.47 to 2.83 Å and 3 Sr at 2.80 to 3.07 Å.", "Energies are counted from the interstitial's lowest form. The interstitial's lowest hops are one from form A to form A, in which 2 atoms move together, by 2.86 and 2.85 Å, with its saddle at 1.21 eV; one from form D to form D, in which 2 atoms move together, by 2.32 and 2.32 Å, at 1.22 eV; one from form A to form D, in which 2 atoms move together, by 2.85 and 2.32 Å, at 1.22 eV; one from form A to form D, of 2.48 Å along c, at 1.23 eV; one from form A to form D, of 4.96 Å in the bc plane, at 1.25 eV. Of 37 candidate hops, 30 were followed to a saddle, and 11 of those proved to be several hops in a row. The search dropped 1 of the 37 beforehand, for lying over about 5 eV halfway or for sliding to another resting place.", "As the potential relaxes them, without DFT, the hops that it followed to a saddle cross the crystal along a at 1.21 eV, which fails a check and may be far off. That figure doesn't count as a value. Every barrier, place, length and energy here, but the perfect crystal's, comes from structures that the learned potential relaxed and DFT didn't."]}, "run_times": {"this_property": ["The learned potential PET-MAD, relaxations and nudged elastic bands for an interstitial's hops, then single points of the smaller cell in PET-OMat (49 atoms, at least 30 paths, minima and saddles relaxed again with 289 atoms): 85 min on 16 vCPUs (AMD EPYC)."]}}